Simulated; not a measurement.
{"formula": "Cu2CdSnS4", "space_group": "I-42m", "property": "point defect", "of": {"defect": "Li on Cd's site"}, "method": {"name": "r²SCAN supercell at one k-point, searched from several starting structures in PBEsol, corrected for its size, and set against HSE06's band edges, with the energies of the states that are stable or nearly so from a larger supercell of 128 atoms", "program": "VASP 6.6.1, with our DFT code for the band edges and the permittivity, and pydefect 0.10.1 for the correction", "known_error": "Twenty-four acceptors' levels were 0.26 eV from measured ones on average, and mostly too deep; formation energies were 0.5 eV off for Schottky and Frenkel pairs, nearly all in halides, and a like calculation of neutral oxygen vacancies was 0.8 eV off; those tests had no larger supercell, with which 21 acceptors' error fell from 0.22 to 0.16 eV."}, "notes": ["Charges from +1 to −1 were calculated, in a supercell of 48 atoms whose images lie 10.4 Å apart. There, at one mean-value k-point, away from Γ, VASP relaxed nine defect structures with PBEsol, and then, with r²SCAN, the best at each charge that the defect held. A relaxation stops, often at its first step in the second functional, once it is predicted to gain under 4 meV more in the first or 8 meV in the second, and that gain is counted. One that runs out of steps may have up to 50 meV left. The size correction (after Kumagai and Oba) uses a static permittivity of 11.6 to 11.7 by axis, from our DFT code's perturbation theory with r²SCAN. That functional gives this crystal a direct gap of only 0.29 eV, so the permittivity is a rough one, from a coarse k-mesh that avoids the points of high symmetry.", "Only the nearest neighbours are listed, so longer bonds may be left out.", "The remaining notes are on the crystal's structure and ground state.", "r²SCAN puts Cu's and Ag's filled d levels too high, so such a compound's gap is typically 0.6 to 1.1 eV too narrow, and can close."], "caution": "Some of these results are doubtful; see the notes after them.", "structure": {"cell": {"a": 5.582, "c": 10.882}, "sites": [["Cu", "4d", 0, 0.5, 0.25], ["Cd", "2a", 0, 0, 0], ["Sn", "2b", 0, 0, 0.5], ["S", "8i", 0.2416, 0.2416, 0.3603]], "relaxed_in": "r²SCAN", "starting_structure": "a calculated one from the Materials Project"}, "values": {"host_band_gap_eV": 1.06, "stable_charges": [0, -1], "transition_levels": [{"charges": "0/-1", "above_valence_band_eV": 0.06, "below_conduction_band_eV": 1.0, "kind": "shallow acceptor"}], "formation_energy_with_fermi_level_at_valence_band_top_eV": {"0": 0.78, "-1": 0.84}, "formation_energy_with_fermi_level_in_mid_gap_eV": 0.31, "growth_for_these_energies": {"favours_the_defect": "most", "chemical_potentials_from_elements_at_0_K_eV": {"Li": -2.26, "Cd": -1.11}, "in_equilibrium_with": ["the phases into which the crystal would decompose, in its place", "solid Cu₃SnS₄ from Alexandria", "solid Li₂CdSnS₄ from the Materials Project"]}}, "ground_state": {"method": "r²SCAN", "program": "our DFT code", "energy_above_hull_meV_per_atom": 6, "magnetic_order": "none"}, "notes_on_the_results": {"notes": ["Aligned by the mean electrostatic potential, HSE06's valence-band top lies 0.64 eV below r²SCAN's, and its conduction-band bottom 0.13 eV above r²SCAN's, whose gap is 0.30 eV with the supercell's settings. These values leave out spin–orbit coupling, which narrows the ground state's gap by 0.03 eV. Unless it is said below, a deep level stays put while those edges move, so its depth changes by that edge's shift.", "With r²SCAN, VASP also relaxed the states that are stable or nearly so in a larger supercell, of 128 atoms whose images lie 15.6 Å apart, and corrected them likewise. That changed their energies by 0.00 eV at −1. The results include those changes, while the structures and any other state's energy are the first cell's. Counting from the valence-band top, the first cell alone gave (0/−1) shallow, about 0.06 eV from the valence-band top by a hydrogen-like model.", "The level (0/−1) is shallow: no deeper state of its hole was found by a search that began in PBEsol, and a hydrogen-like model with a calculated band mass of 0.6 free-electron masses binds it by roughly 0.06 eV.", "At a charge of −1, it has 4 S at 2.47 Å, where Cd had 4 S at 2.54 Å.", "These energies put the crystal 6 meV per atom above its competing phases of other formulas, which is within the functional's error, so it is taken as level with them, which narrows the chemical potentials' range or fixes them.", "With the Fermi level at the valence-band top, the formation energy is 1.65 eV at a charge of +1. By these runs that charge is never stable, and in a larger cell the defect may not keep it.", "With the Fermi level less than 0.22 eV below the conduction-band bottom its energy is below zero, so it would form until it had pushed the Fermi level back."]}, "run_times": {"this_property": ["Our DFT code, HSE06 single point with band energies (8 atoms, 5×5×5 k-mesh, bands at 2 k-points): 56 s on 16 vCPUs (AMD EPYC).", "Our DFT code, r²SCAN single point with band energies (8 atoms, 147 k-points, bands at 4 k-points): 10 s on 4 vCPUs (AMD EPYC).", "Our DFT code, r²SCAN DFPT permittivity and Born charges with their ground state (8 atoms, 75 k-points): 9.0 min on 4 vCPUs (AMD EPYC).", "Our DFT code, r²SCAN DFPT Γ-point phonons with their ground state (8 atoms, 75 k-points): 8.0 min on 16 vCPUs (AMD EPYC).", "pydefect, finite-size charge corrections, 9 runs: 2 to 3 s each on 4 vCPUs (AMD EPYC), summing to 24 s.", "Its runs, timed or not, include those on the perfect crystal, and any on an element, but not those behind its hull of competing phases."]}}